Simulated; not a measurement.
{"property": "migration barrier of a dopant or an impurity", "host": "HfO2", "host_structure": "monoclinic", "guest": "P", "defect": "interstitial P", "charge": -1, "unpaired_electrons": 0, "choice_of_charge": "A rough first look in r²SCAN tried the charges +5, +3, +1 and −1. This one was taken as the lowest of those over part of the gap. It needn't be the stable one at a given Fermi level.", "definition": "The highest point of the lowest path that was found on which the guest can travel without end in at least one direction, counted from the defect's lowest form (a form is a relaxed local minimum), at a fixed charge and spin. As for diffusion in equilibrium, the path needn't pass through that form, though a guest that starts there has to get out of it first. The guest may take a host atom's site while that atom stays beside it (within 3.3 Å for the lowest form, unless the path has a lower one, and about 4.7 Å on the way, or 0.3 Å more in the larger cell). It leaves out the energy to form the defect, and any trapping at others.", "method": "Plane-wave PAW DFT in our DFT code, on the host's r²SCAN lattice, with the supercell fixed and all atoms free. Forms were relaxed from many starts and joined by climbing-image elastic bands, in r²SCAN at 420 eV, in 96 sites with one mean-value k-point. The search then went on from its low forms and hops in 240 sites with the Γ point. In all it took 207 relaxations and 164 bands in r²SCAN. r²SCAN's barrier is from single points on the deciding structures, at 520 eV with one mean-value k-point. HSE06's adds to each of those the change from r²SCAN to HSE06 in the 96-site cell, where both relaxed the forms and the bands. HSE06 had no search of its own. The barrier has no spin polarisation. Single points at 420 eV, with the searches' k-points, then tested the lowest form and the highest saddle against r²SCAN's triplet and, if that lay under 2.5 eV above, against a start with opposite spins. Warnings about magnetism can come from those. A charged cell has a uniform background, and no correction, which would nearly cancel in a barrier. There is no zero-point, thermal, spin–orbit or added dispersion term.", "known_errors": "Against measured barriers of interstitials, r²SCAN missed 13 in covalent semiconductors, mostly silicon, by 0.11 eV on average (at worst 0.75 too low); 5 of H, Li and He in TiO₂, SnO₂ and In₂O₃ by 0.42 eV on average (at worst 1.15 too low); and 10 loosely measured ones, most in nitrides, by 0.43 eV on average (at worst 1.15 too low). HSE06 did about as well. None was of a halogen or in HfO₂, ZrO₂ or Al₂O₃, and a measured barrier can include trapping or be along a harder direction. The search can miss a lower form or path. A second one, with other random starts and twice the effort, moved 3 of 97 barriers by over 0.1 eV. VASP, on the same structures, came within 0.02 eV of 18 r²SCAN barriers of closed-shell defects in hosts with a gap, on average, and 0.11 at worst.", "migration_barrier_eV": {"r2SCAN": 1.57, "HSE06": 1.58}, "r2SCAN_barrier_is_for_travel": "within the (1 0 0) plane", "directions": {"about": "These are r²SCAN's as relaxed, and those by extent count from form A. Directions and planes are in the conventional cell, and stand for their equivalents, which together may span more dimensions than one path does. All but the lowest had a lighter search, and so are upper bounds.", "r2SCAN_barriers_by_extent_of_travel_eV": {"within the (1 0 0) plane": 1.57, "in all three dimensions": 2.51}}, "path": {"about": "Structures and energies here are r²SCAN's as relaxed, before the final single points, and energies count from form A. A letter stands for all of a form's copies by symmetry, and a hop may be taken either way. Up to five of the lowest forms are listed, with those on the path. Other atoms than those named may lie well off their sites.", "forms": {"A": {"r2SCAN_energy_eV": 0.0, "is": "P between the sites. Nearest to the guest are 1 O at 1.75 Å."}, "B": {"r2SCAN_energy_eV": 0.31, "is": "P between the sites. Nearest to the guest are 1 O at 1.77 Å."}, "C": {"r2SCAN_energy_eV": 0.35, "is": "P between the sites. Nearest to the guest are 1 O at 1.77 Å."}, "D": {"r2SCAN_energy_eV": 0.47, "is": "P between the sites. Nearest to the guest are 1 O at 1.78 Å."}, "E": {"r2SCAN_energy_eV": 0.73, "is": "P on a site of O, with a displaced O atom 1.7 Å from it. Nearest to the guest are 1 O at 1.66 Å."}, "F": {"r2SCAN_energy_eV": 1.11, "is": "P 0.9 Å from a site of O, with a displaced O atom 1.8 Å from it. Nearest to the guest are 1 O at 1.77 Å."}}, "hops": [{"hop": 1, "between": ["A", "F"], "largest_moves": "P by 2.7 Å and O by 1.1 Å", "r2SCAN_energies_along_it_eV": [0.0, 0.45, 1.22, 1.57, 1.56, 1.55, 1.24, 1.11], "is_the_highest": true}, {"hop": 2, "between": ["A", "F"], "largest_moves": "P by 1.6 Å and O by 1.3 Å", "r2SCAN_energies_along_it_eV": [0.0, 0.18, 0.53, 0.96, 1.17, 1.11]}], "a_sequence_of_hops_that_repeats": [1, 2], "at_the_highest_saddle": "Nearest to the guest are 2 O at 1.95 to 1.96 Å and 1 Hf at 2.39 Å."}, "r2SCAN_as_relaxed_by_sites_in_the_supercell_eV": {"96": 1.59, "240": 1.57, "96, for the larger cell's form and saddle": 1.59}, "structures": {"about": "The cells are the host's r²SCAN ones. The atoms are those within 4.5 Å of the guest, in Å from it, as r²SCAN relaxed them. The saddle needn't lie beside the lowest form.", "space_group": "P2_1/c (14)", "conventional_cell_ang": [[5.114, 0.0, 0.0], [0.0, 5.182, 0.0], [-0.871, 0.0, 5.223]], "supercell_ang": [[-3.373, 10.363, -10.446], [3.373, 10.363, 10.446], [14.471, 0.0, 5.223]], "lowest_form": ["P 0.00 0.00 0.00", "O -0.76 1.29 0.92", "Hf -2.34 -0.37 0.49", "O 1.73 -1.43 -1.13", "Hf 0.77 2.39 -0.05", "O -1.27 -2.25 -0.11", "Hf 0.24 0.07 2.62", "O 1.43 -1.68 1.55", "Hf 1.06 0.13 -2.51", "O 0.07 1.87 -2.07", "O 1.84 1.24 1.71", "O 2.40 1.20 -0.98", "Hf 2.81 -0.33 0.51", "O -1.52 -0.95 2.37", "O -0.64 -1.01 -2.81", "Hf 0.63 -3.04 0.09", "O -2.87 1.15 -0.94", "O -0.97 3.49 -0.36", "Hf -1.79 -2.56 -2.09", "O -3.39 -1.38 -1.14", "O -0.96 1.53 3.45", "Hf -1.77 2.73 -2.16", "O -3.36 1.17 1.70", "O -0.04 -3.59 -1.87", "O 1.36 3.76 1.44", "O 0.88 -1.38 4.08", "O -3.85 -1.52 1.48", "O 1.82 3.87 -1.18", "O 4.04 -1.86 -0.21", "O -2.42 1.20 -3.54", "O 3.62 -0.97 2.42"], "highest_saddle": ["P 0.00 0.00 0.00", "O 1.39 1.32 0.35", "O -1.25 -1.51 0.08", "Hf -0.46 -0.87 2.18", "Hf -0.03 2.35 -0.78", "Hf 2.44 -0.35 -0.33", "O 1.18 -2.06 1.07", "O 1.35 0.72 -2.11", "O -2.03 1.45 -0.91", "O -2.24 0.17 1.79", "Hf -2.92 -0.29 -0.23", "Hf 0.15 -2.92 -0.65", "O 1.76 -1.88 -1.68", "O 0.32 0.72 3.27", "Hf 0.55 -0.76 -3.29", "O -0.62 -2.26 -2.53", "O 3.04 0.22 1.70", "Hf 1.92 1.88 2.30", "O -1.22 0.30 -3.52", "O 1.22 3.51 1.05", "O -1.53 -2.47 2.66", "O 3.65 1.07 -1.10", "O -0.68 2.87 -2.67", "O -1.09 3.85 0.01", "O 1.65 3.41 -1.70", "O -1.50 2.87 2.60", "O 0.77 -1.85 3.66", "Hf -2.45 1.82 -2.88", "O -3.46 -1.79 -1.65", "O 4.08 -1.50 0.07", "Hf -3.25 1.83 2.36", "O -1.60 -4.01 -0.94", "Hf 2.80 1.83 -2.95", "O -3.93 -1.91 0.95"]}, "warnings_in_any_run_including_those_set_aside": {"cutoff_below_recommended": "The cutoff of 420 eV is below the recommended 500 eV.", "changed_orbitals": "An atom's p, d or f electrons moved to other orbitals or atoms between two SCF runs.", "neb_end_point": "The last end point is at least 0.050 eV higher than another geometry on the same side of the energy maximum, so the barrier from this end point is underestimated.", "neb_electronic_states": "The barrier may be based on energies from two different electronic states.", "lost_moment": "An atom or the cell lost its initial magnetic moment."}, "run_times": ["a first look at one charge, with several r²SCAN relaxations side by side, in our DFT code (97 atoms): 675 s on 16 vCPUs (AMD EPYC).", "a stretch of the search, which is many r²SCAN relaxations and elastic bands, in our DFT code, 9 runs (97 to 241 atoms): 795 to 7,063 s each on 16 vCPUs (AMD EPYC).", "r²SCAN single point, in our DFT code, 2 runs (97 atoms): 36 to 39 s each on 16 vCPUs (AMD EPYC).", "r²SCAN single point, at the higher cutoff and on the finer mesh, in our DFT code, 4 runs (241 atoms): 126 to 144 s each on 16 vCPUs (AMD EPYC).", "relaxations in r²SCAN and then in HSE06, in our DFT code (97 atoms): 155 s on 16 vCPUs (AMD EPYC).", "elastic bands in r²SCAN and then in HSE06, with their ends' relaxations, in our DFT code, 3 runs (97 atoms): 893 to 1,077 s each on 16 vCPUs (AMD EPYC).", "HSE06 single point, in our DFT code (97 atoms): 117 s on 16 vCPUs (AMD EPYC).", "r²SCAN single points that test a closed shell against spin-polarised states, in our DFT code (241 atoms): 402 s on 16 vCPUs (AMD EPYC).", "r²SCAN and HSE06 single points that test a closed shell against spin-polarised states, in our DFT code, 2 runs (97 atoms): 349 to 396 s each on 16 vCPUs (AMD EPYC)."]}